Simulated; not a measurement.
{"material": "amorphous C₅₅Si₄₅ at 2.660 g/cm³", "nominal_atomic_percent": {"C": 55.0, "Si": 45.0}, "how_its_cells_were_made": "Learned potentials (NEPs) cooled 6 melts of about 100 atoms (starting temperature 3500 to 4100 K) at 8 to 31 K/ps, at the stated density. Of several coolings of each, the amorphous one of lowest energy was annealed by the learned potential PET-MAD. The amorphous ones were 5 from the NEP fitted to PBEsol. VASP, in r²SCAN+rVV10 without spin, then relaxed each glass's atoms at 0 K. Springs hindered gas molecules from forming while it was hot. The density is an input. So fast a quench leaves far more dangling bonds than a real film has, and the composition may really crystallise or unmix.", "remarks": ["Some of these results are doubtful; see the notes after them."], "cell": "Number 1 of 5. One cell's values scatter about the glass's.", "atoms_in_the_cell": {"C": 55, "Si": 45}, "structure": {"method": "A learned potential's quench, last relaxed in r²SCAN+rVV10 by our DFT code.", "cubic_cell_side_angstrom": 10.631, "positions_angstrom": {"C": [[3.7, 6.53, 4.5], [7.23, 8.91, 3.12], [0.12, 9.47, 5.74], [9.11, 6.41, 5.7], [4.95, 6.12, 1.7], [1.39, 6.7, 5.33], [7.77, 1.81, 3.54], [3.73, 1.62, 5.34], [5.24, 4.26, 4.28], [6.82, 2.32, 8.75], [2.54, 7.33, 4.96], [2.68, 9.75, 3.01], [1.38, 2.51, 6.55], [3.69, 1.47, 8.41], [0.3, 10.02, 1.55], [2.14, 5.85, 9.64], [10.19, 7.52, 2.96], [1.0, 8.67, 8.97], [4.96, 2.16, 2.12], [2.66, 1.31, 0.76], [4.3, 7.95, 9.89], [7.0, 0.54, 0.49], [3.98, 10.59, 7.89], [0.05, 7.53, 8.32], [6.72, 7.54, 3.69], [4.28, 3.73, 10.16], [9.61, 10.08, 5.05], [9.89, 0.85, 9.71], [6.49, 1.2, 4.33], [9.74, 4.28, 3.22], [8.16, 3.23, 0.53], [10.61, 4.53, 7.81], [2.44, 4.35, 2.14], [7.97, 6.0, 8.59], [7.87, 9.16, 7.79], [1.05, 5.24, 4.91], [5.55, 0.4, 10.45], [9.02, 8.52, 10.62], [3.31, 4.49, 7.05], [6.62, 0.88, 5.87], [4.71, 9.36, 5.1], [2.23, 7.46, 1.22], [8.39, 3.4, 6.11], [6.62, 8.8, 8.23], [9.05, 2.02, 6.77], [4.12, 9.58, 2.28], [6.74, 4.8, 3.96], [0.3, 1.64, 9.23], [10.51, 5.59, 0.45], [9.54, 10.29, 2.21], [0.84, 1.74, 3.58], [1.45, 10.12, 5.96], [4.87, 6.54, 9.3], [8.01, 5.94, 1.3], [5.89, 6.47, 6.31]], "Si": [[5.15, 2.1, 9.42], [0.99, 3.78, 3.4], [3.59, 5.08, 8.86], [2.06, 9.98, 7.93], [7.99, 9.7, 1.22], [4.98, 2.37, 4.03], [1.2, 8.53, 2.29], [8.1, 1.69, 9.96], [6.3, 6.85, 8.11], [8.85, 7.8, 8.82], [2.83, 9.19, 4.81], [2.11, 1.15, 9.55], [1.72, 5.68, 0.87], [3.21, 2.57, 6.93], [5.11, 9.62, 9.13], [4.83, 0.21, 6.2], [10.55, 2.61, 7.7], [7.33, 6.35, 5.08], [5.71, 10.0, 3.58], [4.35, 0.53, 1.23], [9.46, 7.04, 1.15], [8.95, 5.05, 7.09], [4.5, 5.26, 5.76], [9.06, 8.99, 3.52], [1.77, 1.3, 5.22], [3.5, 3.03, 1.11], [10.11, 5.91, 4.14], [10.46, 9.75, 10.35], [5.3, 5.26, 0.04], [2.38, 7.69, 9.95], [9.23, 4.5, 1.43], [9.59, 0.91, 3.63], [0.37, 5.74, 9.17], [5.22, 7.61, 4.93], [1.63, 0.57, 2.19], [6.96, 2.08, 1.73], [10.57, 7.58, 6.36], [8.17, 3.56, 4.21], [7.52, 4.97, 10.31], [1.38, 4.37, 6.51], [3.94, 5.28, 3.08], [7.19, 2.32, 7.04], [8.32, 0.17, 6.48], [6.65, 6.09, 2.53], [4.11, 7.83, 1.25]]}}, "density": {"method": "It's an input.", "g_per_cm3": 2.66}, "pressure": {"method": "The static pressure at that density, in r²SCAN+rVV10 by our DFT code.", "known_error": "It was within 1.5 GPa of VASP's in 19 films. It depends on the quench, and isn't a prediction of a deposited film's stress.", "caution": "Some of these results are doubtful; see the notes after them.", "gpa": -12.2, "notes_on_the_results": {"caution": ["At this density the quenched network is strongly stretched, so the values below aren't those of a film that is free of stress."]}}, "thermal_conductivity": {"method": "Calculated by the harmonic theory of Allen and Feldman, in r²SCAN+rVV10 without spin, by our plane-wave PAW DFT code. That relaxed the cell's atoms again at its volume, to 0.003 eV/Å, and found its force constants by perturbation theory, at 500 eV and the k-point (¼, ¼, ¼). They were interpolated to 4×4×4 wavevectors, with the long-ranged forces of the Born charges. A mode's diffusivity sums its couplings to the others by the heat flux, and we gave that sum's delta function a Gaussian's standard deviation of 1.8 meV, which is four spacings of the lower half of the modes. The modes have Bose–Einstein statistics, and the structure is frozen at every temperature. Anharmonicity, the long free paths of sound waves, any electrons' heat and a film's interfaces are left out.", "known_error": "It failed its check, and can read far too low. For 17 films of silicon nitride, silicon and carbon at room temperature, it gave a median 0.7 of the measured value, and 0.4 to 1.0 for eight in ten. It told them apart no better than one constant does. Hydrogenated silicon came out at a third of the measured value, and a bulk diamond-like carbon at under a tenth. Three carbon films read 0.8 to 1.5 at room temperature, and 0.4 to 0.9 at 100 K.", "cautions": ["Some of these results are doubtful; see the notes after them."], "at_300_k_w_per_m_k": 1.44, "along_x_y_and_z_at_300_k_w_per_m_k": [1.56, 1.41, 1.36], "by_temperature_w_per_m_k": {"100 K": 0.605, "150 K": 0.939, "200 K": 1.17, "250 K": 1.33, "300 K": 1.44, "400 K": 1.58, "500 K": 1.65, "600 K": 1.7}, "notes_on_the_results": {"cautions": ["In this cell, halving or doubling the Gaussian changes the value at 300 K by 21%.", "In this cell, halving or doubling the Gaussian changes the value at 100 K by 40%."]}}, "dielectric_response": {"method": "Perturbation theory in r²SCAN+rVV10 by our DFT code, on a shifted 2×2×2 mesh, with the ions' part from the harmonic modes at Γ. One soft mode can dominate that part in a cell.", "known_error": "These weren't checked against measurements, and defect levels in a quenched cell's gap can inflate them. In 16 cells the electronic constant was a median 7% above that of a method in VASP, and the static one 11%.", "electronic_dielectric_constant": 8.34, "static_dielectric_constant": 12.0, "mean_born_charges_e": {"C": -2.11, "Si": 2.58}}, "notes_on_the_results": {"remarks": ["1 of the 6 melts ended with crystallites or stacked layers, and is left out."]}, "run_times": ["r²SCAN+rVV10 relaxation, perturbation theory with a field and Allen–Feldman sums in our DFT code (100 atoms): 523 s on 16 vCPUs (AMD EPYC)."]}